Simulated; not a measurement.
{"formula": "KGa3", "space_group": "I-4m2", "property": "relaxed structure and formation energy", "method": {"name": "r²SCAN", "program": "dft", "known_error": "On alloys and other crystals with few anions or none in our tests, it missed measured formation enthalpies by 0.05 eV per atom and volumes by 1.5% on average. Its competing phases and elements may have used one too. Put on one zero, their energies agreed within 0.13 meV per atom in nine of ten, but about one magnetic run in fifty ended in another state."}, "notes": ["A learned potential took the relaxation's first steps, and DFT finished it. No distortion of lower symmetry was looked for, except any that an order of spins or orbitals brings, so the crystal may be unstable against one.", "The hull is built from a list of measured and predicted phases of these elements, in the same method. Most of those were relaxed by a learned potential and then loosely by DFT, which in a few left the potential's cell as it was.", "A label such as K1 counts that element's sites, in the structure's order.", "The formation energy is relative to bcc K and α-Ga."], "caution": "Some of these results are doubtful; see the notes after them.", "values": {"formation_energy_eV_per_atom": -0.23, "energy_above_hull_meV_per_atom": 0, "cohesive_energy_eV_per_atom": 2.57, "band_gap_eV": 0.42, "gap_is_direct": false, "least_direct_gap_eV": 0.53, "density_g_per_cm3": 4.33, "volume_Å3_per_atom": 23.81, "magnetic_order": "none", "dimensions_of_bonding": 3, "is_polar": false, "nearest_neighbours_Å": {"Ga–Ga": 2.42, "K–Ga": 3.51, "K–K": 3.63}, "neighbours": {"K1": "12 Ga (4 at 3.51 and 8 at 3.70 Å) and 4 K at 3.63 Å", "K2": "3 K (2 at 3.63 and 1 at 3.64 Å) and 12 Ga (2 at 3.63, 6 at 3.65 and 4 at 3.66 Å)", "Ga1": "4 Ga at 2.48 Å and 4 K at 3.63 Å", "Ga2": "6 Ga at 2.56 to 2.77 Å and 3 K (1 at 3.51 and 2 at 3.65 Å)", "Ga3": "5 Ga at 2.42 to 2.77 Å and 5 K (1 at 3.65, 2 at 3.66 and 2 at 3.70 Å)"}, "lowest_mixture_of_other_formulas": [{"formula": "K3Ga13", "space_group": "Cmcm", "share_of_atoms": 0.706, "formation_energy_eV_per_atom": -0.215, "structure_is_from": "the Materials Project"}, {"formula": "K2Ga3", "space_group": "I4/mmm", "share_of_atoms": 0.294, "formation_energy_eV_per_atom": -0.231, "structure_is_from": "the Materials Project"}], "energy_above_that_mixture_meV_per_atom": -10}, "measured": ["Measured at an unlisted temperature: a = 6.278 Å and c = 14.799 Å (Comptes Rendus Hebdomadaires des Seances de l'Academie des Sciences, Serie 2 294, 1083, 1982; COD 1523230). The relaxed volume is 2.0% smaller. In the measured cell, the relaxed fractional coordinates put every atom within 0.02 Å of its measured place.", "Measured: volume 24.30 Å³/atom (diffraction)."], "structure": {"cell": {"a": 6.232, "c": 14.716}, "sites": [["K", "2a", 0, 0, 0], ["K", "4f", 0, 0.5, 0.1264], ["Ga", "2b", 0, 0, 0.5], ["Ga", "8i", 0.2058, 0, 0.2219], ["Ga", "8i", 0.3061, 0, 0.3923]], "relaxed_in": "r²SCAN", "before_relaxation": {"source": "a measured one from the Crystallography Open Database", "space_group": "I-4m2", "cell": {"a": 6.278, "c": 14.799}, "sites": [["K", "2a", 0, 0, 0], ["K", "4f", 0, 0.5, 0.1275], ["Ga", "2b", 0, 0, 0.5], ["Ga", "8i", 0.2063, 0, 0.2217], ["Ga", "8i", 0.3054, 0, 0.3931]]}}, "notes_on_the_results": {"notes": ["With a gap as narrow as this crystal's, r²SCAN can put the wrong valley lowest, as it does in Ge.", "Learned potentials relaxed some other structures of this formula and put them higher, and DFT didn't calculate them. The nearest is in space group P6_3/mmc, and is estimated to lie about 160 meV per atom higher.", "The relaxed crystal is itself among the listed phases, one from the Materials Project, and the Materials Project or the COD lists a sample in its space group.", "No moments survive from a start with parallel spins.", "The band gap is indirect, from a point near k = (0.39, 0.39, 0.08) to the zone-boundary point k = (0.5, 0.5, 0). At their nearest, the two edges' k-points lie 0.16 Å⁻¹ apart. The least direct gap lies at a point near k = (0.4, 0.4, 0.25). Here k is in the reciprocal axes of the conventional cell.", "In r²SCAN, a gap as narrow as this crystal's is often half the real one, or less."]}, "run_times": {"relaxation_and_ground_state": ["r²SCAN single point, 2 runs (12 atoms): 10 s (32 k-points, spin-polarised) and 20 s (147 k-points) on 4 vCPUs.", "r²SCAN relaxation (12 atoms, 75 k-points, 6 steps): 27 s on 4 vCPUs (Intel Xeon 6975P-C).", "r²SCAN single point with band energies, 3 runs (12 atoms, 75 k-points): from 25 s (bands at 78 k-points) to 47 s (bands at 72 k-points) on 4 vCPUs, summing to 1.8 min.", "Together these used 11 vCPU-minutes."]}}